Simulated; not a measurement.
{"series": "CCHCHCHO* + O* → CCHCHCO* + OH*, on the clean faces of conductors", "what_changes": "the face", "about": "These values are gathered from the members' own records, and the series may have further members that aren't given here. A pair of members is compared in the methods that have both. The methods disagree on it if two put it in opposite orders, each by more than any stated margin, and it's otherwise too close to tell if one is within that margin. Signs are counted likewise. A percentage is null where the mean size is within the margin. Agreement between methods doesn't show that they're right.", "quantities": [{"quantity": "the reaction's energy, in eV", "methods_and_checks": ["Plane-wave PAW DFT. rev-vdW-DF2 made the structures and vibrations, from starts that learned potentials proposed, and r²SCAN+rVV10, optB88-vdW and RPBE are single points on those structures. optB88-vdW is close kin to rev-vdW-DF2, so their agreement shows little, and RPBE has no dispersion, so it binds large fragments too weakly. A star marks what is adsorbed. Each fragment is alone in its cell on a clean face, where a film that grows is crowded and rough. Energies are electronic, with no zero-point energy unless they say so. Against 9 binding energies of H, O and small molecules on Ru, Rh and Ir, derived from measurements, the mean absolute error was 0.33 eV (29% of the mean size) in rev-vdW-DF2, 0.49 (43%) in r²SCAN+rVV10, 0.33 (29%) in optB88-vdW and 0.29 (25%) in RPBE. In rev-vdW-DF2, all of them were too strong. RPBE's error is mostly that of NH₃ and two alkanes, which it binds too weakly or not at all. In rev-vdW-DF2, 7 differences between them of over 0.2 eV (0.61 on average) were 25% off, and 100% had the right sign. So rev-vdW-DF2 missed our pass mark (0.2 eV and 25%, with differences under 50% off and 85% right in sign). Trends between faces are barely tested. No measured case had a halogen, a precursor or a large ligand, or was on Mo or a compound."], "members": [{"member": "Pt(111)", "rev-vdW-DF2": -0.43, "r²SCAN+rVV10": -0.25, "optB88-vdW": -0.54, "RPBE": -0.88}, {"member": "Ru(10-11)", "rev-vdW-DF2": 0.16, "r²SCAN+rVV10": 0.07, "optB88-vdW": 0.2, "RPBE": 0.23}, {"member": "W(110)", "rev-vdW-DF2": 0.62, "r²SCAN+rVV10": 0.57, "optB88-vdW": 0.67, "RPBE": 0.63}], "agreement": {"margin": 0.05, "all methods but RPBE": {"on_each_member's_sign": {"agree": 3, "disagree": 0}, "on_each_pair's_order": {"agree": 3, "disagree": 0}}, "all methods": {"on_each_member's_sign": {"agree": 3, "disagree": 0}, "on_each_pair's_order": {"agree": 3, "disagree": 0}}, "r²SCAN+rVV10 against rev-vdW-DF2": {"on_each_member's_sign": {"agree": 3, "disagree": 0}, "on_each_pair's_order": {"agree": 3, "disagree": 0}, "mean_difference": 0.0133, "mean_absolute_difference_as_percent_of_the_mean_size": 26.4, "mean_absolute_difference_in_changes_between_members_as_percent_of_their_mean_size": 25.7}, "optB88-vdW against rev-vdW-DF2": {"on_each_member's_sign": {"agree": 3, "disagree": 0}, "on_each_pair's_order": {"agree": 3, "disagree": 0}, "mean_difference": -0.00667, "mean_absolute_difference_as_percent_of_the_mean_size": 16.5, "mean_absolute_difference_in_changes_between_members_as_percent_of_their_mean_size": 15.2}, "RPBE against rev-vdW-DF2": {"on_each_member's_sign": {"agree": 3, "disagree": 0}, "on_each_pair's_order": {"agree": 3, "disagree": 0}, "mean_difference": -0.123, "mean_absolute_difference_as_percent_of_the_mean_size": 43.8, "mean_absolute_difference_in_changes_between_members_as_percent_of_their_mean_size": 49.5}}}, {"quantity": "the barrier, as the rise from the reactants to the highest of them, the top and the products, in eV", "methods_and_checks": ["Plane-wave PAW DFT. rev-vdW-DF2 made the structures and vibrations, from starts that learned potentials proposed, and r²SCAN+rVV10, optB88-vdW and RPBE are single points on those structures. optB88-vdW is close kin to rev-vdW-DF2, so their agreement shows little, and RPBE has no dispersion, so it binds large fragments too weakly. A star marks what is adsorbed. Each fragment is alone in its cell on a clean face, where a film that grows is crowded and rough. Energies are electronic, with no zero-point energy unless they say so. Against 15 barriers of small molecules on Ru, Rh, Ir and NiAl, derived from measurements (three are those of functionals that match molecular beams, one of them RPBE), the mean absolute error was 0.41 eV (46% of the mean size) in rev-vdW-DF2, 0.50 (55%) in r²SCAN+rVV10, 0.35 (39%) in optB88-vdW and 0.16 (18%) in RPBE. On average rev-vdW-DF2 put the 7 from the gas 0.56 eV (77%) too low, the 5 splittings on the surface 0.29 eV (31%) too low and the 3 recombinations 0.28 eV (22%) too high. In rev-vdW-DF2, 29 differences between them of over 0.2 eV (0.87 on average) were 58% off, and 86% had the right sign. So rev-vdW-DF2 missed our pass mark (0.2 eV and 25%, with differences under 50% off and 85% right in sign). RPBE met it. Trends between faces are barely tested. No measured case had a halogen, a precursor or a large ligand, or was on Mo or a silicide."], "members": [{"member": "Pt(111)", "rev-vdW-DF2": 1.12, "r²SCAN+rVV10": 1.39, "optB88-vdW": 1.1, "RPBE": 0.97}, {"member": "Ru(10-11)", "rev-vdW-DF2": 1.46, "r²SCAN+rVV10": 1.51, "optB88-vdW": 1.53, "RPBE": 1.55}, {"member": "W(110)", "rev-vdW-DF2": 1.59, "r²SCAN+rVV10": 1.7, "optB88-vdW": 1.69, "RPBE": 1.58}], "agreement": {"margin": 0.05, "all methods but RPBE": {"on_each_member's_sign": {"agree": 3, "disagree": 0}, "on_each_pair's_order": {"agree": 3, "disagree": 0}}, "all methods": {"on_each_member's_sign": {"agree": 3, "disagree": 0}, "on_each_pair's_order": {"agree": 2, "disagree": 0, "too_close_to_tell": 1}}, "r²SCAN+rVV10 against rev-vdW-DF2": {"on_each_member's_sign": {"agree": 3, "disagree": 0}, "on_each_pair's_order": {"agree": 3, "disagree": 0}, "mean_difference": 0.143, "mean_absolute_difference_as_percent_of_the_mean_size": 10.3, "mean_absolute_difference_in_changes_between_members_as_percent_of_their_mean_size": 46.8}, "optB88-vdW against rev-vdW-DF2": {"on_each_member's_sign": {"agree": 3, "disagree": 0}, "on_each_pair's_order": {"agree": 3, "disagree": 0}, "mean_difference": 0.05, "mean_absolute_difference_as_percent_of_the_mean_size": 4.6, "mean_absolute_difference_in_changes_between_members_as_percent_of_their_mean_size": 25.5}, "RPBE against rev-vdW-DF2": {"on_each_member's_sign": {"agree": 3, "disagree": 0}, "on_each_pair's_order": {"agree": 2, "disagree": 0, "too_close_to_tell": 1}, "mean_difference": -0.0233, "mean_absolute_difference_as_percent_of_the_mean_size": 6.0, "mean_absolute_difference_in_changes_between_members_as_percent_of_their_mean_size": 51.1}}}]}